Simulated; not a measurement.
{"title": "The resistivity that dilute Cl adds to HfSi2", "method": "Plane-wave PAW DFT in our DFT code, at 570 eV with a Fermi–Dirac smearing of 0.1 eV. In a small cell of 72 sites, r²SCAN relaxed each defect from one or more shaken starts with no symmetry, and the lowest end was searched for lower electronic and magnetic states in each functional but LAK, which is run without spin, and only where r²SCAN finds no moment. A moment that gains under 0.01 eV is dropped. That form, and up to two within 0.2 eV of it, were then relaxed with their symmetry held in a large cell of 216 sites at the crystal's own lattice, which chose between them. The resistivity is that of a lone defect in the infinite metal, to all orders in the large cell's self-consistent potential (on 3×3×3 k-points), and is averaged over its equivalent sites and orientations. One at.% is one defect for each 100 of the crystal's atoms. At the Hf site, a separate search in that small cell began with the guest in holes beside the empty site, or in the place of an unlike neighbour that had moved onto it. A few of its lowest new ends were further starts, and were ranked in the large cell too. One is taken if it's lower by about 0.02 eV or more. At the Hf site, a lower form of another sort, with the guest well off that site or a host atom off its own, is given separately, as a pair. Its gain is from the final runs, while the energies of the next lowest ends are the relaxations', so the two can differ. PBEsol, RPBE and LAK take the same structure, scaled to their own volume of the crystal. It's the cold, dilute limit, with no phonons, clusters or Kondo effect, and with no spin–orbit coupling unless that is named.", "our tests": "In our r²SCAN tests on about ten symmetric defects in six good metals, a denser mesh or a smearing of 0.04 eV changed the resistivity by at most 2%, and a cell of half the size by at most 4% (or 5% for one very weak scatterer). On 28 impurities' places, about twice as many fresh starts of the same kinds found nothing lower by more than about 0.01 eV, but other kinds of start often did. The functionals' spread is no bound on the error. Every guest between the sites also had a separate search, which began with it in a host atom's place. That found a lower form for about one in twelve, all in compounds, and their records give that form or tell of it. About half of all the guests between the sites also had a wider search in VASP, which led to a form lower than ours for about 4% of them, so some of the rest probably have one too. Where H, B, C, N, O, F, P, S, Cl or Ar stands for a host atom, it was also searched from farther off that site. That found a lower form or pair at about one site in five, as their records say. Other guests had that search only in a few roomy hosts. About 600 of the searched sites also had a wider search in VASP, which led to a still lower form or pair at about 4% of them, so some of the rest probably have one too.", "lab check": "This method passed its lab check on elemental metals. The main method differed from the measured residual resistivities of 67 solutes and vacancies, in 12 elemental metals, by 30% on average, where our limit for passing is 35%. The 6 vacancies were off by a factor of 1.6 on average (5 too high), and the 12 solutes in cobalt by a factor of 1.6 on average (11 too low). The worst was a magnetic solute, too low by a factor of 4.9 in r²SCAN, but within a quarter in three other functionals. The main method differed from 6 less certain values, among them Ru's only two, by a factor of 2.3 on average. We found no measurement for Rh, Ir or a compound.", "host": {"formula": "HfSi2", "structure": "C49", "space group": "Cmcm (63)", "a, b and c in r²SCAN, Å": [3.657, 14.595, 3.641]}, "defects": [{"defect": "Cl begun between the sites, with a host atom displaced", "the added resistivity in the dilute limit, in µΩ·cm per at.%, as a mean over directions": {"r²SCAN": 66.9, "PBEsol": 61.0, "RPBE": 65.6, "LAK": 70.5}, "the methods' range, as % of their mean": 14, "that resistivity along each axis, in r²SCAN": {"a": 43.9, "b": 128.0, "c": 28.6}, "that resistivity from the small cell, in r²SCAN": {"relaxed": 66.7, "relaxed, with spin–orbit coupling": 72.2}, "the relaxed defect, in r²SCAN": {"nearest atoms' distances from it, Å (and those of their sites in the perfect crystal)": ["1 Hf at 2.40 (2.16)", "1 Hf at 2.50 (2.45)", "1 Si at 2.54 (0.73)", "2 Si at 2.73 (2.56)", "2 Si at 2.88 (2.83)"], "largest move of a host atom, Å": 2.0, "swelling of the crystal at a fixed number of sites, Å³, from the stress": 25.7, "Bader charge, e": -0.82, "host atoms' median Bader charges, e": {"Hf": 1.46}}, "search": {"starts": 4, "of which ended in this form": 2, "next lowest ends, in r²SCAN": [{"eV higher, in the large cell": 0.03, "nearest atoms": {"Hf": 2, "Si": 5}, "shortest distance, Å": 2.4}, {"eV higher, in the small cell": 1.31, "nearest atoms": {"Si": 1, "Hf": 3}, "shortest distance, Å": 2.11}]}, "doubts": ["Some of these results are doubtful; see the notes after them."], "notes_on_the_results": {"doubts": ["A host atom has moved 2.00 Å from its site, so the name says only how the defect began, and the method is less reliable for it.", "Another form lies within 0.04 eV, and may be the real one."]}}, {"defect": "Cl bound to a vacancy on the Hf site", "the added resistivity in the dilute limit, in µΩ·cm per at.%, as a mean over directions": {"r²SCAN": 83.4, "PBEsol": 77.4, "RPBE": 75.9, "LAK": 80.8}, "the methods' range, as % of their mean": 9, "that resistivity along each axis, in r²SCAN": {"a": 56.8, "b": 149.0, "c": 44.7}, "that resistivity from the small cell, in r²SCAN": {"relaxed": 87.5, "with the host's atoms left on their sites": 85.9, "relaxed, with spin–orbit coupling": 89.8}, "the relaxed defect, in r²SCAN": {"nearest atoms' distances from it, Å (and those of their sites in the perfect crystal)": ["1 Si at 2.43 (2.18)", "2 Si at 2.45 (2.23)", "1 Si at 2.54 (2.29)", "2 Si at 2.92 (2.99)", "2 Si at 2.98 (3.07)"], "largest move of a host atom, Å": 0.27, "distance from the site's middle, Å": 0.82, "swelling of the crystal at a fixed number of sites, Å³, from the stress": 11.1, "Bader charge, e": -0.86, "host atoms' median Bader charges, e": {"Hf": 1.46}}, "search": {"starts": 2, "of which ended in this form": 2}, "notes_on_the_results": {"doubts": ["In r²SCAN it's only metastable, since the same atoms are 0.28 eV lower as a pair: Cl on one of Si's sites, near Si on the Hf site."]}}, {"defect": "Cl on the Si site 4c (number 1)", "the added resistivity in the dilute limit, in µΩ·cm per at.%, as a mean over directions": {"r²SCAN": 46.2, "PBEsol": 41.5, "RPBE": 46.4, "LAK": 48.0}, "the methods' range, as % of their mean": 14, "that resistivity along each axis, in r²SCAN": {"a": 21.1, "b": 105.0, "c": 11.9}, "that resistivity from the small cell, in r²SCAN": {"relaxed": 47.7, "with the host's atoms left on their sites": 49.9, "relaxed, with spin–orbit coupling": 53.0}, "the relaxed defect, in r²SCAN": {"nearest atoms' distances from it, Å (and those of their sites in the perfect crystal)": ["4 Si at 2.77 (2.58)", "2 Hf at 2.79 (2.76)", "2 Hf at 2.83 (2.82)", "2 Si at 3.35 (3.36)", "2 Si at 3.40 (3.44)"], "largest move of a host atom, Å": 0.19, "swelling of the crystal at a fixed number of sites, Å³, from the stress": 9.4, "Bader charge, e": -0.75, "host atoms' median Bader charges, e": {"Hf": 1.46}}, "search": {"starts": 2, "of which ended in this form": 2}}, {"defect": "Cl on the Si site 4c (number 2)", "the added resistivity in the dilute limit, in µΩ·cm per at.%, as a mean over directions": {"r²SCAN": 33.1, "PBEsol": 30.2, "RPBE": 31.8, "LAK": 35.0}, "the methods' range, as % of their mean": 15, "that resistivity along each axis, in r²SCAN": {"a": 22.4, "b": 58.6, "c": 18.2}, "that resistivity from the small cell, in r²SCAN": {"relaxed": 32.4, "with the host's atoms left on their sites": 31.2, "relaxed, with spin–orbit coupling": 36.4}, "the relaxed defect, in r²SCAN": {"nearest atoms' distances from it, Å (and those of their sites in the perfect crystal)": ["4 Hf at 2.61 (2.60)", "2 Si at 2.86 (2.73)", "2 Si at 3.08 (3.00)", "2 Si at 3.08 (3.01)"], "largest move of a host atom, Å": 0.14, "distance from the site's middle, Å": 0.48, "swelling of the crystal at a fixed number of sites, Å³, from the stress": 7.6, "Bader charge, e": -0.88, "host atoms' median Bader charges, e": {"Hf": 1.46}}, "search": {"starts": 2, "of which ended in this form": 2}}], "lower pairs": [{"defect": "Cl on one of Si's sites, near Si on the Hf site", "the added resistivity in the dilute limit, in µΩ·cm per at.%, as a mean over directions": {"r²SCAN": 44.9, "PBEsol": 42.3, "RPBE": 44.3, "LAK": 47.8}, "the methods' range, as % of their mean": 12, "its energy less that of Cl bound to a vacancy on the Hf site, which has the same atoms, eV": {"r²SCAN": -0.28, "PBEsol": -0.23, "RPBE": -0.26}, "that resistivity along each axis, in r²SCAN": {"a": 30.8, "b": 77.9, "c": 26.0}, "that resistivity from the small cell, in r²SCAN": {"relaxed": 44.0, "relaxed, with spin–orbit coupling": 47.8}, "the relaxed defect, in r²SCAN": {"nearest atoms' distances from it, Å (and those of their sites in the perfect crystal)": ["1 Hf at 2.57 (2.57)", "1 Hf at 2.59 (2.57)", "1 Hf at 2.62 (2.62)", "1 Si at 2.86 (2.73)", "1 Si at 2.89 (2.73)", "1 Si at 2.98 (0.48)", "1 Si at 3.07 (2.99)", "1 Si at 3.08 (3.04)", "1 Si at 3.09 (3.00)", "1 Si at 3.10 (3.00)"], "largest move of a host atom, Å": 3.13, "distance from the site's middle, Å": 2.62, "its distance from the nearest site, which is Si's, Å": 0.48, "host atoms that moved over 1 Å": ["Si by 3.13 Å, to 0.65 Å from the nearest site, which is Hf's"], "swelling of the crystal at a fixed number of sites, Å³, from the stress": 9.9, "Bader charge, e": -0.82, "host atoms' median Bader charges, e": {"Hf": 1.46}}, "search": {"starts": 4, "of which ended in this form": 1, "next lowest ends, in r²SCAN": [{"eV higher, in the large cell": 0.12, "nearest atoms": {"Hf": 3, "Si": 7}, "shortest distance, Å": 2.67}, {"eV higher, in the large cell": 0.25, "nearest atoms": {"Si": 8}, "shortest distance, Å": 2.43}]}}], "where it sits": {"about": "Each place's energy over the lowest one's, in eV, with any host atom that it replaces returned to the crystal. Vibrations are left out, and this doesn't say how much dissolves. Those of the lower pairs that have a displaced host atom are left out of all this, and can be the lowest near a bound. The energies depend on the host's chemical potentials, and are given at the two outer bounds, where one of its own point defects costs nothing. A compound that forms a second phase first can stop an eV or more short of either. A functional is left out if those defects lack it, or if in it they would form by themselves. A place that is lowest at both bounds is lowest at any composition, and otherwise these don't settle it.", "at the bound that is rich in Hf": {"begun between the sites, with a host atom displaced": {"r²SCAN": 3.57, "PBEsol": 3.72, "RPBE": 3.36}, "bound to a vacancy on the Hf site": {"r²SCAN": 3.19, "PBEsol": 3.77, "RPBE": 2.91}, "on the Si site 4c (number 1)": {"r²SCAN": 0.0, "PBEsol": 0.04, "RPBE": 0.0}, "on the Si site 4c (number 2)": {"r²SCAN": 0.02, "PBEsol": 0.0, "RPBE": 0.08}}, "at the bound that is rich in Si": {"begun between the sites, with a host atom displaced": {"r²SCAN": 2.65, "PBEsol": 2.49, "RPBE": 2.51}, "bound to a vacancy on the Hf site": {"r²SCAN": 0.43, "PBEsol": 0.08, "RPBE": 0.34}, "on the Si site 4c (number 1)": {"r²SCAN": 0.0, "PBEsol": 0.04, "RPBE": 0.0}, "on the Si site 4c (number 2)": {"r²SCAN": 0.02, "PBEsol": 0.0, "RPBE": 0.08}}, "halfway between those": {"begun between the sites, with a host atom displaced": {"r²SCAN": 3.11, "PBEsol": 3.11, "RPBE": 2.94}, "bound to a vacancy on the Hf site": {"r²SCAN": 1.81, "PBEsol": 1.92, "RPBE": 1.63}, "on the Si site 4c (number 1)": {"r²SCAN": 0.0, "PBEsol": 0.04, "RPBE": 0.0}, "on the Si site 4c (number 2)": {"r²SCAN": 0.02, "PBEsol": 0.0, "RPBE": 0.08}}}, "series": ["The resistivity of Cl between the sites in conductors for wiring", "The resistivity of foreign atoms between the sites of HfSi2", "The resistivity of Cl in place of an atom in conductors for wiring", "The resistivity of foreign atoms on the Hf site of HfSi2", "The resistivity of foreign atoms on the Si site 4c (number 1) of HfSi2", "The resistivity of foreign atoms on the Si site 4c (number 2) of HfSi2", "The resistivity of Cl paired with a vacancy or a displaced atom in conductors for wiring"], "structures, in r²SCAN": {"crystal": {"primitive vectors, Å": [[0.0, 0.0, -3.6406], [-3.6569, 0.0, 0.0], [-1.8285, 7.2977, 0.0]], "atoms, Å": ["Hf -3.6569 1.5438 -2.7304", "Hf -1.8285 5.7539 -0.9101", "Si -1.8285 3.645 -2.7304", "Si -3.6569 3.6527 -0.9101", "Si -1.8285 0.7756 -0.9101", "Si -3.6569 6.5221 -2.7304"], "supercell, in primitive vectors": [[-3, 3, 0], [3, 3, 0], [-3, 1, -2]]}, "Cl begun between the sites, with a host atom displaced": {"place in the crystal, Å": [-1.648, 2.939, 0.91], "nearest atoms, from there": ["Cl 0 0 0", "Hf 1.853 -1.519 0", "Hf -2.121 -1.32 0", "Si -1.95 1.634 0", "Si 1.793 0.726 -1.931", "Si 1.793 0.726 1.931", "Si -0.166 -2.231 -1.82", "Si -0.166 -2.231 1.82", "Si -2.067 0.719 -2.098", "Si -2.067 0.719 2.098", "Hf -0.236 2.863 -1.847", "Hf -0.236 2.863 1.847", "Si 3.461 0.701 0", "Si -0.142 0.707 -3.624", "Si -0.142 0.707 3.624", "Si -0.171 -3.73 0", "Si 1.614 3.508 0", "Si -4.124 0.697 0", "Hf 1.666 -1.41 -3.631", "Hf 1.666 -1.41 3.631", "Hf -1.999 -1.422 -3.648", "Hf -1.999 -1.422 3.648", "Si -2.038 3.908 0", "Si 3.543 -2.223 -1.839", "Si 3.543 -2.223 1.839", "Si -3.856 -2.174 1.825", "Si -3.856 -2.174 -1.825"]}, "Cl bound to a vacancy on the Hf site": {"place in the crystal, Å": [-3.657, 1.544, -2.73], "nearest atoms, from there": ["Cl 0.07 0.814 0", "Si -1.762 -0.693 1.797", "Si -1.762 -0.693 -1.797", "Si 1.775 -0.718 -1.803", "Si 1.775 -0.718 1.803", "Si -1.812 -2.216 0", "Si 1.824 -2.231 0", "Si -0.014 2.138 -2.055", "Si -0.014 2.138 2.055", "Si -2.088 2.152 0", "Si 2.094 2.161 0", "Hf 0.002 -3.061 1.826", "Hf 0.002 -3.061 -1.826", "Hf -3.697 0.009 0", "Hf 0 0.006 -3.702", "Hf 0 0.006 3.702", "Hf 3.713 0 0", "Si 1.874 2.089 -3.69", "Si 1.874 2.089 3.69", "Si -1.879 2.093 3.697", "Si -1.879 2.093 -3.697", "Si 3.714 2.093 -1.872", "Si -1.846 -2.273 -3.62", "Si -1.846 -2.273 3.62", "Si 3.714 2.093 1.872", "Si -3.719 2.103 1.868", "Si -3.719 2.103 -1.868"]}, "Cl on the Si site 4c (number 1)": {"place in the crystal, Å": [-1.828, 3.645, -2.73], "nearest atoms, from there": ["Cl 0 -0.04 0", "Si 1.971 0.005 -1.947", "Si -1.971 0.005 -1.947", "Si -1.971 0.005 1.947", "Si 1.971 0.005 1.947", "Hf 0 2.09 -1.869", "Hf 0 2.09 1.869", "Hf -1.891 -2.094 0", "Hf 1.891 -2.094 0", "Si -1.808 2.845 0", "Si 1.808 2.845 0", "Si 0 -2.86 -1.815", "Si 0 -2.86 1.815", "Si 0 -0.017 -3.619", "Si 0 -0.017 3.619", "Si -3.639 0.009 0", "Si 3.639 0.009 0", "Si 0 -4.412 0", "Hf 1.835 -2.115 -3.657", "Hf -1.835 -2.115 -3.657", "Hf 1.835 -2.115 3.657", "Hf -1.835 -2.115 3.657", "Hf 3.679 2.122 -1.822", "Hf -3.679 2.122 1.822", "Hf 3.679 2.122 1.822", "Hf -3.679 2.122 -1.822"]}, "Cl on the Si site 4c (number 2)": {"place in the crystal, Å": [-1.828, 0.776, -0.91], "nearest atoms, from there": ["Cl 0 0.484 0", "Si 0 -1.692 1.851", "Si 0 -1.692 -1.851", "Hf -1.823 0.825 -1.836", "Hf 1.823 0.825 -1.836", "Hf 1.823 0.825 1.836", "Hf -1.823 0.825 1.836", "Hf 1.835 -2.375 0", "Hf -1.835 -2.375 0", "Si -1.855 2.948 0", "Si 1.855 2.948 0", "Si 0 2.948 -1.856", "Si 0 2.948 1.856", "Si 0 -0.075 -3.599", "Si 0 -0.075 3.599", "Si -3.605 -0.014 0", "Si 3.605 -0.014 0", "Si 3.645 -1.568 -1.824", "Si -3.645 -1.568 -1.824", "Si -3.645 -1.568 1.824", "Si 3.645 -1.568 1.824", "Si 0 -4.458 0", "Hf 1.826 -2.344 3.663", "Hf 1.826 -2.344 -3.663", "Hf -1.826 -2.344 -3.663", "Hf -1.826 -2.344 3.663"]}, "Cl on one of Si's sites, near Si on the Hf site": {"place of the site that lost its atom, Å": [-3.657, 1.544, -2.73], "nearest atoms, from there": ["Si -0.042 0.573 0.306", "Si -1.633 -0.708 -1.711", "Si 1.71 -0.819 1.671", "Si -1.734 -0.796 1.745", "Cl 1.866 -0.288 -1.82", "Si -0.02 2.153 -1.825", "Si 1.852 2.188 0.041", "Si -1.892 2.165 0.018", "Si -1.815 -2.35 -0.009", "Si 0.001 2.269 1.957", "Si 1.833 -2.505 0.034", "Hf 0.008 0.016 3.618", "Hf 0.001 -3.137 1.848", "Hf -0.001 -3.155 -1.826", "Hf 0.029 0.057 -3.656", "Hf -3.656 -0.005 -0.007", "Hf 3.668 0.055 0.003", "Si -1.83 2.111 -3.652", "Si -3.661 2.108 -1.825", "Si -3.664 2.114 1.824", "Si -1.845 2.115 3.654", "Si 1.848 2.119 3.655", "Si 3.666 2.126 1.826", "Si -1.827 -2.262 -3.601", "Si 1.836 2.18 -3.674", "Si 1.839 -2.286 3.621", "Si 3.693 2.18 -1.824", "Si 1.825 -2.466 -3.668", "Hf 3.646 0.052 -3.64", "Hf 3.667 -3.146 -1.816"]}}, "run_times": ["r²SCAN relaxation of the perfect crystal in our DFT code (6 atoms): 64 s on 8 vCPUs (AMD EPYC).", "r²SCAN relaxations from several starts, without symmetry, in our DFT code, 6 runs (72 to 73 atoms): 331 to 2,242 s each on 16 vCPUs (AMD EPYC, Intel Xeon, Intel Xeon 6975P-C).", "r²SCAN relaxation in our DFT code, in which at least one calculation stopped for want of memory, 7 runs: 127 to 1,753 s each on 16 vCPUs (AMD EPYC, AMD EPYC 9755, AMD EPYC 9R45, Intel Xeon 6975P-C).", "r²SCAN relaxation in our DFT code, 7 runs (216 to 217 atoms): 32 to 41 s each on one H100.", "r²SCAN search for lower electronic states in our DFT code, 4 runs (72 to 73 atoms): 599 to 901 s each on 16 vCPUs (AMD EPYC, Intel Xeon 6975P-C).", "PBEsol stresses of the perfect crystal, for its volume, in our DFT code (6 atoms): 99 s on 8 vCPUs (AMD EPYC).", "PBEsol search for lower electronic states in our DFT code, 4 runs (72 to 73 atoms): 247 to 687 s each on 16 vCPUs (AMD EPYC, AMD EPYC 9755, Intel Xeon 6975P-C).", "RPBE stresses of the perfect crystal, for its volume, in our DFT code (6 atoms): 98 s on 8 vCPUs (AMD EPYC).", "RPBE search for lower electronic states in our DFT code, in which at least one calculation stopped for want of memory, 3 runs: 158 to 461 s each on 16 vCPUs (AMD EPYC, Intel Xeon 6975P-C).", "RPBE search for lower electronic states in our DFT code, 3 runs (72 to 73 atoms): 19 to 24 s each on one H100.", "r²SCAN residual resistivity in our DFT code, in which at least one calculation stopped for want of memory, 2 runs: 84 to 1,988 s each on 16 vCPUs (AMD EPYC, Intel Xeon Platinum 8375C).", "r²SCAN residual resistivity in our DFT code, 2 runs (216 to 217 atoms): 42 to 50 s each on one H100.", "PBEsol residual resistivity in our DFT code, in which at least one calculation stopped for want of memory, 5 runs: 80 to 685 s each on 16 vCPUs (AMD EPYC, Intel Xeon).", "PBEsol residual resistivity in our DFT code, 5 runs (216 to 217 atoms): 24 to 40 s each on one H100.", "RPBE residual resistivity in our DFT code, in which at least one calculation stopped for want of memory, 5 runs: 85 to 1,120 s each on 16 vCPUs (AMD EPYC, AMD EPYC 9755, Intel Xeon).", "RPBE residual resistivity in our DFT code, 5 runs (216 to 217 atoms): 28 to 42 s each on one H100.", "LAK stresses of the perfect crystal, for its volume, in our DFT code (6 atoms): 75 s on 8 vCPUs (AMD EPYC).", "LAK residual resistivity in our DFT code, in which at least one calculation stopped for want of memory, 3 runs: 83 to 276 s each on 16 vCPUs (AMD EPYC, Intel Xeon).", "LAK residual resistivity in our DFT code, 3 runs (216 to 217 atoms): 38 to 44 s each on one H100.", "r²SCAN residual resistivity in our DFT code, 11 runs (72 to 216 atoms): 236 to 1,547 s each on 16 vCPUs (AMD EPYC, AMD EPYC 9755, Intel Xeon, Intel Xeon 6975P-C, Intel Xeon Platinum 8488C).", "r²SCAN+SOC residual resistivity in our DFT code, in which at least one calculation stopped for want of memory, 4 runs: 78 to 767 s each on 16 vCPUs (AMD EPYC, AMD EPYC 9755, Intel Xeon).", "r²SCAN+SOC residual resistivity in our DFT code, 4 runs (72 to 73 atoms): 43 to 104 s each on one H100.", "r²SCAN single point on the perfect supercell in our DFT code, 2 runs (72 to 216 atoms): 26 to 86 s each on 16 vCPUs (AMD EPYC).", "PBEsol single point on the perfect supercell in our DFT code (216 atoms): 59 s on 16 vCPUs (AMD EPYC).", "RPBE single point on the perfect supercell in our DFT code (216 atoms): 75 s on 16 vCPUs (AMD EPYC).", "r²SCAN stresses of the perfect crystal, for its volume, in our DFT code (6 atoms): 101 s on 8 vCPUs (AMD EPYC).", "RPBE search for lower electronic states in our DFT code, 2 runs (72 atoms): 313 to 472 s each on 16 vCPUs (Intel Xeon 6975P-C).", "LAK residual resistivity in our DFT code, 2 runs (216 atoms): 910 to 1,391 s each on 16 vCPUs (AMD EPYC 9755, Intel Xeon 6975P-C).", "r²SCAN+SOC residual resistivity in our DFT code (72 atoms): 2,097 s on 16 vCPUs (Intel Xeon 6975P-C).", "r²SCAN search for lower electronic states in our DFT code, in which at least one calculation stopped for want of memory: 369 s on 16 vCPUs (AMD EPYC).", "r²SCAN search for lower electronic states in our DFT code (72 atoms): 38 s on one H100.", "PBEsol search for lower electronic states in our DFT code, in which at least one calculation stopped for want of memory: 560 s on 16 vCPUs (AMD EPYC).", "PBEsol search for lower electronic states in our DFT code (72 atoms): 23 s on one H100."]}